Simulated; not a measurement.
{"series": "IrF2*, on the clean faces of conductors", "what_changes": "the face", "about": "These values are gathered from the members' own records, and the series may have further members that aren't given here. A pair of members is compared in the methods that have both. The methods disagree on it if two put it in opposite orders, each by more than any stated margin, and it's otherwise too close to tell if one is within that margin. Signs are counted likewise. A percentage is null where the mean size is within the margin. Agreement between methods doesn't show that they're right.", "quantities": [{"quantity": "the energy of Ir(solid) + 2 HF(g) → IrF2* + H2(g), in eV", "methods_and_checks": ["Plane-wave PAW DFT. rev-vdW-DF2 made the structures and vibrations, from starts that learned potentials proposed, and r²SCAN+rVV10, optB88-vdW and RPBE are single points on those structures. optB88-vdW is close kin to rev-vdW-DF2, so their agreement shows little, and RPBE has no dispersion, so it binds large fragments too weakly. A star marks what is adsorbed. Each fragment is alone in its cell on a clean face, where a film that grows is crowded and rough. Energies are electronic, with no zero-point energy unless they say so. Against 9 binding energies of H, O and small molecules on Ru, Rh and Ir, derived from measurements, the mean absolute error was 0.33 eV (29% of the mean size) in rev-vdW-DF2, 0.49 (43%) in r²SCAN+rVV10, 0.33 (29%) in optB88-vdW and 0.29 (25%) in RPBE. In rev-vdW-DF2, all of them were too strong. RPBE's error is mostly that of NH₃ and two alkanes, which it binds too weakly or not at all. In rev-vdW-DF2, 7 differences between them of over 0.2 eV (0.61 on average) were 25% off, and 100% had the right sign. So rev-vdW-DF2 missed our pass mark (0.2 eV and 25%, with differences under 50% off and 85% right in sign). Trends between faces are barely tested. No measured case had a halogen, a precursor or a large ligand, or was on Mo or a compound. In all 26 whole reactions that were checked against tabulated enthalpies (of metal halides, carbonyls and RuO₄), all four methods put the way from the gaseous precursor to the film too far uphill, by a mean 1.6 to 1.9 eV a molecule (47% to 57% of the mean size). Their spread doesn't show this error, and how it's shared among the steps is unknown."], "members": [{"member": "Ir(100)", "note": "In DFT 3 of its 6 starts didn't stay whole, and the lowest of those became IrF* + F*, so this minimum may be a high and short-lived one, whose energy is no guide to how strongly the face binds it.", "rev-vdW-DF2": 0.49, "r²SCAN+rVV10": 0.41, "optB88-vdW": 0.29, "RPBE": 0.67}, {"member": "Ir(111)", "rev-vdW-DF2": 1.28, "r²SCAN+rVV10": 1.19, "optB88-vdW": 1.08, "RPBE": 1.45}, {"member": "Ir(211)", "note": "In DFT 1 of its 3 starts didn't stay whole, and the lowest of those became IrF* + F*, so this minimum may be a high and short-lived one, whose energy is no guide to how strongly the face binds it.", "rev-vdW-DF2": 0.2, "r²SCAN+rVV10": -0.1, "optB88-vdW": 0.06, "RPBE": 0.63}, {"member": "IrAl(110)", "rev-vdW-DF2": 0.72, "r²SCAN+rVV10": 0.65, "optB88-vdW": 0.39, "RPBE": 1.05}, {"member": "IrSi(011)", "note": "In DFT 3 of its 6 starts didn't stay whole, and the lowest of those became IrF* + F*, so this minimum may be a high and short-lived one, whose energy is no guide to how strongly the face binds it.", "rev-vdW-DF2": 1.06, "r²SCAN+rVV10": 0.84, "optB88-vdW": 0.92, "RPBE": 1.03}], "agreement": {"margin": 0.05, "all methods but RPBE": {"on_each_member's_sign": {"agree": 4, "disagree": 1}, "on_each_pair's_order": {"agree": 10, "disagree": 0}}, "all methods": {"on_each_member's_sign": {"agree": 4, "disagree": 1}, "on_each_pair's_order": {"agree": 8, "disagree": 0, "too_close_to_tell": 2}}, "r²SCAN+rVV10 against rev-vdW-DF2": {"on_each_member's_sign": {"agree": 4, "disagree": 1}, "on_each_pair's_order": {"agree": 10, "disagree": 0}, "mean_difference": -0.152, "mean_absolute_difference_as_percent_of_the_mean_size": 20.3, "mean_absolute_difference_in_changes_between_members_as_percent_of_their_mean_size": 22.0}, "optB88-vdW against rev-vdW-DF2": {"on_each_member's_sign": {"agree": 5, "disagree": 0}, "on_each_pair's_order": {"agree": 10, "disagree": 0}, "mean_difference": -0.202, "mean_absolute_difference_as_percent_of_the_mean_size": 26.9, "mean_absolute_difference_in_changes_between_members_as_percent_of_their_mean_size": 16.1}, "RPBE against rev-vdW-DF2": {"on_each_member's_sign": {"agree": 5, "disagree": 0}, "on_each_pair's_order": {"agree": 8, "disagree": 0, "too_close_to_tell": 2}, "mean_difference": 0.216, "mean_absolute_difference_as_percent_of_the_mean_size": 30.4, "mean_absolute_difference_in_changes_between_members_as_percent_of_their_mean_size": 39.6}}}]}